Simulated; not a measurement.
{"material": "amorphous Si₀.₈Nb₀.₂O₁.₈N₀.₂ on GaN", "family": "amorphous insulators on GaN and silicon carbide", "design": {"channel": "GaN", "host": "Si", "guest": "Nb", "share": 0.2, "nitrogen": 0.1}, "what": "one cell of amorphous Si₀.₈Nb₀.₂O₁.₈N₀.₂", "formula": "Nb8N8O72Si32", "method": "Quenched from the melt with the learned potential PET-MAD, which also gave the vibrations, and relaxed with its cell in r²SCAN (our DFT code). The gap with vibrations is from one snapshot, so its difference from the gap at rest is noisy. A gap is at Γ. It passes over one filled level for every 20 anions, and up to as many empty ones that are spread over fewer than ten atoms. The optical permittivity is from r²SCAN in VASP.", "check_against_measurements": {"summary": "Barriers for holes were compared with 18 photoemission values from three groups, mostly of simple oxides on GaN. A change of insulator within one group's values was 0.63 eV off, against 1.03 eV for predicting no change, but among the metal oxides alone it was hardly better than predicting no change. Barriers for electrons failed the same check (1.6 eV off, no better than no change), and oxynitrides, the interface's own dipole and the other properties are unchecked.", "properties": {"barrier for holes": {"bar": "missed, with an error in a change of 0.63 eV, where 0.5 was allowed and predicting no change gives 1.03", "least_change_taken_as_resolved": "0.65 eV"}}, "failed": {"barrier for electrons": "an error in a change of 1.63 eV, against a bar of 0.50 and 1.60 for predicting no change"}}, "known_limit": "Against 12 measured cases on GaN and SiC, ten of this method's conduction edges were within about 0.8 eV, as often high as low. MgO's was about 3 eV too low, and that of an oxide of Al and Ti 1.5 eV too high. So a change in the barrier for electrons between insulators was no better than predicting none.", "caveats": ["By our own rule, a cell is partly crystallised if its cations' strongest Bragg peak is over half a perfect crystal's. Glassy ones have 0.15 to 0.4 of it, and some lie between.", "The hybrid's gaps of these glasses can miss those of real films by about 2 eV either way. Silica's is 9.9 eV against a measured 8.9 (Afanas'ev and Stesmans, 2000), and MgO's barriers on GaN are 2.3 eV for holes and 0.1 for electrons, against a measured 1.2 and 2.8 (Supardan and colleagues, 2019)."], "quench_ps": 13.8, "partly_crystallised": false, "density_g_cm3": 2.79, "optical_permittivity_zz": 2.728, "gap_ev": {"r2scan": 3.647, "hse06": 4.676, "dielectric_dependent_pbe0": 6.45, "dielectric_dependent_pbe0_with_vibrations": 5.687}, "cations": {"Nb": {"anions_around": 5.125, "median_bond_angstrom": 1.927}, "Si": {"anions_around": 4.0, "median_bond_angstrom": 1.63}}, "largest_force_left_ev_angstrom": 0.056, "structure_from_learned_potential": {"lattice_angstrom": [[12.001, 0.0, 0.0], [0.0, 12.001, 0.0], [0.0, 0.0, 12.001]], "sites_fractional": [["O", 0.2478, 0.7176, 0.9945], ["O", 0.066, 0.143, 0.4911], ["O", 0.3885, 0.1801, 0.3564], ["O", 0.6732, 0.1381, 0.2573], ["Si", 0.5843, 0.391, 0.2139], ["O", 0.5319, 0.6708, 0.0742], ["Si", 0.2431, 0.6097, 0.5742], ["O", 0.0973, 0.9379, 0.5936], ["Nb", 0.56, 0.2603, 0.5973], ["N", 0.3933, 0.8157, 0.1946], ["O", 0.6756, 0.3701, 0.3079], ["O", 0.5906, 0.8661, 0.1264], ["Si", 0.8683, 0.7473, 0.8186], ["O", 0.0554, 0.9424, 0.8135], ["Si", 0.4847, 0.7959, 0.0832], ["O", 0.9945, 0.1441, 0.8509], ["Si", 0.8786, 0.3334, 0.6806], ["Nb", 0.1134, 0.8358, 0.7148], ["Si", 0.1997, 0.2689, 0.998], ["Si", 0.7652, 0.0573, 0.1979], ["O", 0.8122, 0.9906, 0.6114], ["O", 0.1395, 0.2663, 0.1194], ["Si", 0.0361, 0.4605, 0.5435], ["Si", 0.2032, 0.464, 0.4349], ["O", 0.9369, 0.8543, 0.1331], ["Si", 0.147, 0.065, 0.5643], ["O", 0.1113, 0.3215, 0.9107], ["O", 0.9198, 0.3409, 0.8096], ["Nb", 0.9588, 0.2549, 0.4316], ["O", 0.9142, 0.5058, 0.9592], ["O", 0.1886, 0.1048, 0.6926], ["Si", 0.0035, 0.0229, 0.9073], ["O", 0.9859, 0.4253, 0.1546], ["O", 0.2776, 0.3705, 0.3797], ["O", 0.7477, 0.9324, 0.2538], ["O", 0.4723, 0.0364, 0.2036], ["Si", 0.0077, 0.2909, 0.1466], ["Si", 0.5899, 0.4252, 0.8228], ["N", 0.2788, 0.0547, 0.518], ["O", 0.8193, 0.6193, 0.7882], ["O", 0.2903, 0.991, 0.3006], ["O", 0.8542, 0.3803, 0.4162], ["Si", 0.7805, 0.118, 0.5794], ["Si", 0.7528, 0.8711, 0.6436], ["N", 0.7044, 0.5588, 0.4492], ["O", 0.8039, 0.4443, 0.6545], ["O", 0.5513, 0.7137, 0.5196], ["N", 0.1735, 0.486, 0.5768], ["O", 0.359, 0.0227, 0.8424], ["O", 0.6253, 0.509, 0.1623], ["O", 0.3946, 0.9002, 0.647], ["Si", 0.684, 0.823, 0.2171], ["O", 0.4003, 0.6839, 0.8245], ["O", 0.9571, 0.6393, 0.1267], ["O", 0.8427, 0.1551, 0.4635], ["O", 0.471, 0.9857, 0.4373], ["O", 0.2369, 0.1484, 0.9551], ["O", 0.3416, 0.4764, 0.8209], ["N", 0.7495, 0.7182, 0.1447], ["O", 0.9398, 0.2628, 0.0293], ["Si", 0.3447, 0.0703, 0.9695], ["Si", 0.2411, 0.6065, 0.0715], ["O", 0.252, 0.6299, 0.2049], ["N", 0.8978, 0.0784, 0.1767], ["Si", 0.6563, 0.6199, 0.0925], ["O", 0.5807, 0.2955, 0.1206], ["Nb", 0.3622, 0.6982, 0.3067], ["O", 0.5126, 0.4169, 0.9338], ["O", 0.4924, 0.6134, 0.3372], ["O", 0.3092, 0.986, 0.0708], ["O", 0.7849, 0.844, 0.7743], ["O", 0.5429, 0.5322, 0.7509], ["O", 0.8815, 0.7454, 0.9512], ["O", 0.365, 0.5935, 0.6298], ["O", 0.4646, 0.3799, 0.28], ["O", 0.0671, 0.0143, 0.0293], ["Si", 0.3621, 0.9586, 0.1912], ["Si", 0.7981, 0.5305, 0.8942], ["Si", 0.7257, 0.4165, 0.4211], ["Si", 0.9447, 0.9843, 0.0889], ["O", 0.9872, 0.7474, 0.7509], ["O", 0.6214, 0.8969, 0.6152], ["O", 0.6911, 0.0611, 0.0714], ["Nb", 0.4897, 0.8625, 0.5336], ["Si", 0.8803, 0.7426, 0.0879], ["N", 0.7891, 0.7465, 0.5843], ["Nb", 0.8062, 0.5961, 0.5827], ["O", 0.0723, 0.4349, 0.4078], ["Si", 0.9964, 0.5261, 0.0678], ["O", 0.7203, 0.4276, 0.8545], ["O", 0.3517, 0.537, 0.036], ["O", 0.4405, 0.1597, 0.6598], ["Nb", 0.3389, 0.0526, 0.6871], ["Si", 0.6045, 0.6567, 0.409], ["O", 0.6408, 0.7628, 0.3317], ["Si", 0.9866, 0.2685, 0.901], ["O", 0.9896, 0.2532, 0.2776], ["N", 0.9854, 0.3374, 0.5858], ["O", 0.9591, 0.5728, 0.5486], ["O", 0.4502, 0.3248, 0.502], ["O", 0.1803, 0.718, 0.6176], ["O", 0.5745, 0.3185, 0.7408], ["O", 0.645, 0.1303, 0.5689], ["Si", 0.4125, 0.5716, 0.7538], ["O", 0.6632, 0.3472, 0.5203], ["O", 0.2604, 0.5933, 0.4298], ["O", 0.461, 0.129, 0.0038], ["Si", 0.3995, 0.3122, 0.3769], ["O", 0.7101, 0.5921, 0.9744], ["Si", 0.3276, 0.7696, 0.8983], ["Nb", 0.5699, 0.1355, 0.1265], ["O", 0.4283, 0.8337, 0.9661], ["O", 0.2422, 0.8288, 0.8107], ["O", 0.3638, 0.7877, 0.4286], ["Si", 0.3544, 0.0556, 0.4022], ["O", 0.3153, 0.3359, 0.9965], ["O", 0.8151, 0.2128, 0.6698], ["O", 0.8859, 0.9802, 0.9597], ["O", 0.128, 0.5411, 0.037], ["Si", 0.3797, 0.4404, 0.9473]]}, "structure_after_r2scan": {"lattice_angstrom": [[12.158, 0.126, -0.261], [0.126, 12.174, 0.423], [-0.261, 0.423, 11.705]], "sites_fractional": [["O", 0.2457, 0.7231, 0.9756], ["O", 0.0589, 0.1512, 0.4979], ["O", 0.3681, 0.1908, 0.351], ["O", 0.6904, 0.1203, 0.2675], ["Si", 0.5754, 0.3899, 0.2181], ["O", 0.5309, 0.6725, 0.0763], ["Si", 0.2276, 0.6167, 0.5713], ["O", 0.0859, 0.9413, 0.5888], ["Nb", 0.558, 0.2606, 0.6054], ["N", 0.4011, 0.8177, 0.1934], ["O", 0.6435, 0.3708, 0.3372], ["O", 0.5909, 0.8661, 0.1132], ["Si", 0.8654, 0.7448, 0.8171], ["O", 0.0541, 0.9352, 0.8191], ["Si", 0.4843, 0.7974, 0.0784], ["O", 0.016, 0.1384, 0.8636], ["Si", 0.8829, 0.3314, 0.6821], ["Nb", 0.1051, 0.8376, 0.7138], ["Si", 0.2095, 0.2675, 0.0051], ["Si", 0.7768, 0.0414, 0.2046], ["O", 0.8155, 0.9937, 0.6068], ["O", 0.1544, 0.2511, 0.1299], ["Si", 0.0325, 0.4634, 0.5392], ["Si", 0.1957, 0.4756, 0.4321], ["O", 0.9365, 0.8348, 0.1397], ["Si", 0.1438, 0.064, 0.5634], ["O", 0.1139, 0.3221, 0.9173], ["O", 0.9206, 0.3308, 0.8161], ["Nb", 0.9504, 0.2615, 0.4331], ["O", 0.9084, 0.503, 0.9587], ["O", 0.1941, 0.0893, 0.693], ["Si", 0.0129, 0.0126, 0.9163], ["O", 0.0138, 0.4176, 0.1485], ["O", 0.2766, 0.3906, 0.3802], ["O", 0.7499, 0.9146, 0.2542], ["O", 0.4864, 0.0337, 0.2112], ["Si", 0.0255, 0.285, 0.151], ["Si", 0.5808, 0.424, 0.8267], ["N", 0.2685, 0.0503, 0.5099], ["O", 0.8118, 0.622, 0.784], ["O", 0.295, 0.9975, 0.2873], ["O", 0.8418, 0.3849, 0.4107], ["Si", 0.7823, 0.1232, 0.5824], ["Si", 0.758, 0.8737, 0.63], ["N", 0.6998, 0.56, 0.4577], ["O", 0.8132, 0.4468, 0.6571], ["O", 0.5519, 0.7135, 0.5256], ["N", 0.1672, 0.4914, 0.5759], ["O", 0.3734, 0.035, 0.8398], ["O", 0.6254, 0.5032, 0.1637], ["O", 0.4105, 0.8969, 0.6505], ["Si", 0.6819, 0.815, 0.2124], ["O", 0.3982, 0.6859, 0.8161], ["O", 0.9488, 0.6211, 0.1343], ["O", 0.8363, 0.1646, 0.4617], ["O", 0.462, 0.9939, 0.4365], ["O", 0.2508, 0.157, 0.9532], ["O", 0.3357, 0.4826, 0.8195], ["N", 0.7461, 0.7105, 0.1468], ["O", 0.9522, 0.2516, 0.0385], ["Si", 0.3615, 0.0819, 0.965], ["Si", 0.2382, 0.6135, 0.062], ["O", 0.2533, 0.638, 0.1963], ["N", 0.9086, 0.0526, 0.1908], ["Si", 0.6539, 0.6171, 0.093], ["O", 0.5913, 0.2921, 0.135], ["Nb", 0.3578, 0.7013, 0.3078], ["O", 0.5085, 0.421, 0.9414], ["O", 0.4837, 0.611, 0.3472], ["O", 0.3312, 0.9884, 0.0625], ["O", 0.7814, 0.8423, 0.7676], ["O", 0.5329, 0.5318, 0.7462], ["O", 0.8764, 0.7391, 0.9533], ["O", 0.3538, 0.6017, 0.6209], ["O", 0.4472, 0.3814, 0.258], ["O", 0.0744, 0.9888, 0.0442], ["Si", 0.3773, 0.9605, 0.1916], ["Si", 0.7889, 0.5303, 0.8949], ["Si", 0.7171, 0.4203, 0.4366], ["Si", 0.9505, 0.9668, 0.0997], ["O", 0.9835, 0.7463, 0.7559], ["O", 0.6284, 0.8997, 0.5936], ["O", 0.6996, 0.064, 0.0747], ["Nb", 0.4909, 0.8626, 0.529], ["Si", 0.876, 0.7306, 0.0938], ["N", 0.7976, 0.7539, 0.5727], ["Nb", 0.8104, 0.6033, 0.5854], ["O", 0.0675, 0.4426, 0.4021], ["Si", 0.9989, 0.5252, 0.0636], ["O", 0.7119, 0.4309, 0.8564], ["O", 0.3456, 0.5398, 0.0343], ["O", 0.4387, 0.1541, 0.6438], ["Nb", 0.3452, 0.0434, 0.6795], ["Si", 0.5973, 0.6557, 0.4156], ["O", 0.6282, 0.7573, 0.3262], ["Si", 0.9968, 0.2589, 0.9087], ["O", 0.9909, 0.2493, 0.2808], ["N", 0.985, 0.3403, 0.5852], ["O", 0.9548, 0.5744, 0.5391], ["O", 0.4593, 0.326, 0.4885], ["O", 0.1649, 0.7191, 0.6186], ["O", 0.5606, 0.3168, 0.7529], ["O", 0.6481, 0.1366, 0.5806], ["Si", 0.4056, 0.5762, 0.7488], ["O", 0.6675, 0.3512, 0.5475], ["O", 0.2422, 0.6072, 0.4235], ["O", 0.4739, 0.14, 0.0034], ["Si", 0.3901, 0.3197, 0.3671], ["O", 0.7055, 0.5922, 0.9735], ["Si", 0.3299, 0.7738, 0.8836], ["Nb", 0.5828, 0.1348, 0.1344], ["O", 0.4269, 0.8335, 0.9539], ["O", 0.249, 0.8449, 0.7894], ["O", 0.3629, 0.7915, 0.4257], ["Si", 0.3448, 0.0622, 0.3949], ["O", 0.3176, 0.3403, 0.0084], ["O", 0.8262, 0.2102, 0.6726], ["O", 0.893, 0.9804, 0.9637], ["O", 0.1219, 0.5589, 0.0256], ["Si", 0.3766, 0.4447, 0.9518]]}, "run_times": ["r²SCAN and HSE06 on the channel's crystal in our DFT code (4 atoms): 11 s on 16 vCPUs (Intel Xeon).", "melt, quench and vibrations of the glass with PET-MAD, 6 runs (120 atoms): 1,281 to 1,448 s each on 4 vCPUs (Intel Xeon).", "r²SCAN relaxation of the glass in our DFT code, 6 runs (120 atoms): 197 to 695 s each on 16 vCPUs (AMD EPYC, Intel Xeon).", "levels of the glass in our DFT code, once with HSE06 and twice with dielectric-dependent PBE0, 6 runs (120 atoms): 261 to 996 s each on 16 vCPUs (AMD EPYC, Intel Xeon).", "melt and quench of the insulator on the channel with PET-MAD, 10 runs (296 atoms): 932 to 1,786 s each on 16 vCPUs (AMD EPYC, Intel Xeon).", "r²SCAN relaxation of the stack in our DFT code, 10 runs (386 atoms): 459 to 1,444 s each on 16 vCPUs (AMD EPYC, Intel Xeon)."]}